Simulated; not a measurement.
{"formula": "KZnBe2F8", "space_group": "R-3", "property": "band gap", "method": {"name": "HSE06, without phonons or spin–orbit coupling", "program": "dft", "known_error": "We have no test on such magnets, and in our tests on 44 magnetic insulators of 3d metals HSE06 missed the measured gap by 0.7 eV on average."}, "notes": ["The least direct gap is taken within one spin.", "HSE06's band edges were sought on its k-mesh, at points where the ground state's bands lie at or near their edges, and where its own levels pointed to a narrower gap. So a place that symmetry doesn't fix is usually taken from those bands, and is only rough.", "Coordinates of k are in the reciprocal axes of the conventional cell.", "The remaining notes are on the crystal's structure and ground state.", "Without a U, r²SCAN can turn an insulating oxide or halide with moments into a metal.", "r²SCAN can give a metal moments that are too large, or that the real one lacks, and can choose the wrong order."], "caution": "The crystal's structure or ground state is in some doubt; see the notes after the results.", "structure": {"cell": {"a": 4.818, "c": 21.478}, "sites": [["K", "3a", 0, 0, 0], ["Zn", "3b", 0, 0, 0.5], ["Be", "6c", 0, 0, 0.2422], ["F", "6c", 0, 0, 0.3133], ["F", "18f", 0.0139, 0.3726, 0.8873]], "relaxed_in": "r²SCAN", "starting_structure": "a calculated one from the Alexandria database"}, "values": {"band_gap_eV": 0.07, "gap_type": "indirect, but nearly direct", "valence_top_at": "Γ", "conduction_bottom_at": "zone-boundary point k = (0.5, 0, 0.5)", "least_direct_gap_eV": 0.08, "least_direct_gap_at": "near k = (0.33, 0.01, 0.36)", "sizes_of_the_largest_moments_within_atomic_spheres_μB": {"Zn": 0.2, "F": 0.16}}, "ground_state": {"method": "r²SCAN", "program": "dft", "energy_above_hull_meV_per_atom": 62, "band_gap_eV": 0.0, "magnetic_order": "ferromagnetic", "kind_of_order_is_decided_in_this_method": false}, "notes_on_the_results": {"notes": ["Both edges belong to the minority spin.", "The remaining notes are on the crystal's structure and ground state.", "The magnetic order is undecided, since the lowest states are too close to rank with confidence.", "A distortion to a lower symmetry strains the crystal by up to 2.4% and shifts atoms by up to 0.10 Å, which is averaged out in the structure that is given.", "The ground state's Fermi level lies about 0.3 eV below a gap of about 7.5 eV, with 1 hole between them for every 12 atoms."]}, "run_times": {"this_property": ["HSE06 single point with band energies, 3 runs (12 atoms, 108 k-points, spin-polarised): from 68 s to 82 s (both of those: bands at 15 k-points) on 16 vCPUs (Intel Xeon), summing to 3.7 min."]}}